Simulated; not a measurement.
{"material": "Pm-3m TiIr₃(100) on I4₁md TaAs(001)", "family": "joints between two conductors", "design": {"substrate": "TaAs", "film": "TiIr3", "fit": 1}, "method": "One abrupt interface between two stoichiometric slabs in vacuum, at 0 K, with the film strained to the substrate. Indices are on the axes of each space group's standard setting. Each crystal was relaxed beforehand in r²SCAN+rVV10 in VASP. The learned potential PET-MAD ranked its faces and endings, and with D3 chose the arrangement, and but for magnetic metals and some other magnets set the film's thinning and inner displacements and each slab's far face, which DFT holds as they are. On earlier builds of our DFT code (PAW, 480 eV, dipole correction), r²SCAN+rVV10 first relaxed up to 6 Å on each side of the interface, and the same atoms of each slab alone, for up to three pairs of endings. The reported pair is the one that then had the highest work of separation less the cost of its two cuts, which is the potential's less what the bare slabs gain in DFT. The (001) of TaAs is cut with its metal outermost. Wherever its bare slab's outer plane isn't yet wholly of As, the method starts that slab again with its outer bilayer slid and turned over, so that each Ta lies over an atom of As in the next bilayer, and each As over one of Ta. The film is then joined to the substrate again. PET-MAD, with D3, tries 48 placings of the two relaxed slabs as rigid bodies, and r²SCAN+rVV10 relaxes the best. That cell ends 0.67 J/m² above the first, so the first is reported. In the reported joined cell, TaAs's outer plane is still wholly of Ta. The other bare slab is the search's own, and may not be its lowest.", "check_against_measurements": {"summary": "The works were compared with published values for 30 pairs. The 6 pairs of solid elements, whose values rest on estimated surface energies, were 0.27 J/m² off (root mean square), but the 24 of a metal on a carbide, nitride or boride, mostly measured as liquid drops and then raised by 28% (the median by which the solid metals' calculated surface energies exceed their liquids' measured surface tensions), were 1.3 J/m² too high on average, and their differences hardly beat predicting none (1.15 against 1.26 J/m²). The work functions of 41 faces, nearly all of elements, were 0.31 eV off, and 0.11 eV too low on average. Works between other compounds, and the distance, are unchecked. About a fifth of the library was added after this comparison: most of its magnets, ordered alloys and semimetals, every crystal of over 24 atoms, and those with Pr, Nd or a noble gas.", "properties": {"work of separation": {"bar": "missed, with an error in a change of 1.18 J/m², against a bar of 0.45 and 1.44 for predicting no change", "least_change_taken_as_resolved": "1.45 J/m²"}, "contact potential": {"bar": "missed, with an error in a change of 0.41 eV, against a bar of 0.30 and 0.82 for predicting no change", "least_change_taken_as_resolved": "0.45 eV"}}}, "warnings": ["Nothing tests how far the two crystals would react in time, or whether this interface could be grown. Other faces, endings or oxygen contents can give very different values."], "caution": "Some of these results are doubtful; see the notes after them.", "substrate": {"formula": "TaAs", "space_group": "I4_1md", "lattice_lengths_A": [3.437, 3.437, 11.67], "face": "(001)", "cells_in_the_ending": 1, "outer_planes_before_relaxing": "Ta, As at 1.0 Å, Ta at 2.9 Å", "on_the_relaxed_bare_face": "each element's outermost atom lies at a depth of 0.0 Å for As and 1.1 Å for Ta", "bare_work_function_eV": 4.35}, "film": {"formula": "TiIr3", "space_group": "Pm-3m", "lattice_lengths_A": [3.841, 3.841, 3.841], "face": "(100)", "cells_in_the_ending": 1, "outer_planes_before_relaxing": "Ir₂, TiIr at 1.9 Å", "on_the_relaxed_bare_face": "each element's outermost atom lies at a depth of 0.0 Å for Ir and 1.8 Å for Ti", "note": "The lattice lengths are the unstrained crystal's, and the bare levels the strained film's.", "bare_work_function_eV": 5.16}, "fit": "4 cells of TiIr₃(100) on 5 of TaAs(001), with [001] along [2-10], in 59.1 Å² and 88 atoms; the film is strained by +0.1% and +0.1% in the plane and +0.0% along its normal", "values": {"work_of_separation_J_per_m2": 3.62, "shortest_distance_across_A": 2.44, "contact_potential_eV": 0.81}, "standard_errors": {}, "definitions": {"work_of_separation_J_per_m2": "The energy to part the interface into two relaxed slabs, with the film still strained.", "shortest_distance_across_A": "The shortest distance between an atom of the substrate and one of the film.", "contact_potential_eV": "The film's work function less the substrate's, on the bare faces that join."}, "search": ["the learned potential PET-MAD, with D3's dispersion, relaxed 32 placings of 2 pairs of endings, and has a work of separation of 6.13 J/m² for this one, against its own bare slabs", "TaAs ends, before relaxing and in one cell of its face, in Ta, As at 1.0 Å, Ta at 2.9 Å", "TiIr₃ ends, before relaxing and in one cell of its face, in Ir₂, TiIr at 1.9 Å"], "other_endings": ["ranked 0.64 J/m² behind, before the first pair was started again, was the pair with TiIr₃ ending in TiIr, Ir₂ at 1.9 Å", "only the first pair of endings was started again, so the others' values aren't given"], "bonding": "shortest distance across 2.44 Å (Ir–Ta, the film's atom first); contacts within 1.17 times their covalent radii and 0.7 Å of both atoms' shortest: Ir–Ta 23.7 per nm² at 2.44–3.11 Å, Ir–As 1.7 per nm² at 2.92 Å", "structure": {"cell_A": [[3.437, 6.875, 0.0], [-6.875, 3.437, 0.0], [0.0, 0.0, 34.56]], "symbols": "As Ta As Ta As Ta As Ta As Ta As Ta As Ta As Ta As Ta As Ta As Ta As Ta As Ta As Ta As Ta As Ta As Ta As Ta As Ta As Ta Ti Ir Ir Ir Ti Ir Ir Ir Ti Ir Ir Ir Ti Ir Ir Ir Ti Ir Ir Ir Ti Ir Ir Ir Ti Ir Ir Ir Ti Ir Ir Ir Ti Ir Ir Ir Ti Ir Ir Ir Ti Ir Ir Ir Ti Ir Ir Ir", "substrate_atoms": 40, "positions_from_the_learned_potential_A": [[-3.43, 5.15, 6.57], [-1.71, 6.86, 7.53], [-3.43, 3.44, 9.54], [-1.72, 5.15, 10.52], [-1.72, 3.44, 12.45], [0.0, 5.15, 13.39], [-1.68, 5.12, 15.35], [-0.0, 6.9, 16.23], [-3.43, 8.58, 6.57], [-5.15, 3.43, 7.53], [-3.43, 6.87, 9.54], [-1.72, 8.59, 10.52], [-1.72, 6.88, 12.47], [-3.44, 1.73, 13.39], [-1.72, 8.65, 15.36], [-3.46, 3.49, 16.27], [0.0, 1.71, 6.57], [-5.15, 6.86, 7.53], [-3.43, 10.31, 9.54], [-5.15, 5.15, 10.52], [-5.16, 3.44, 12.46], [-3.43, 5.16, 13.42], [-5.16, 5.15, 15.35], [-3.33, 6.87, 16.41], [0.0, 5.15, 6.57], [1.73, 6.86, 7.53], [0.0, 3.44, 9.54], [1.72, 5.15, 10.52], [-5.15, 6.87, 12.47], [-3.44, 8.59, 13.44], [1.7, 5.11, 15.36], [3.32, 6.87, 16.32], [0.0, 8.58, 6.57], [-1.71, 3.43, 7.53], [0.0, 6.87, 9.54], [-1.72, 1.72, 10.52], [1.72, 6.87, 12.47], [-0.0, 1.72, 13.4], [-1.74, 1.77, 15.34], [0.05, 3.39, 16.26], [-4.78, 3.72, 27.88], [-2.19, 4.58, 27.99], [-3.92, 5.44, 26.09], [-3.06, 2.86, 26.09], [-4.78, 3.72, 24.11], [-2.2, 4.58, 24.17], [-3.92, 5.45, 22.25], [-3.06, 2.86, 22.24], [-4.8, 3.68, 20.34], [-2.26, 4.62, 20.32], [-3.92, 5.36, 18.41], [-3.02, 2.83, 18.58], [-3.06, 7.16, 27.88], [-0.47, 8.02, 27.99], [-2.2, 8.88, 26.09], [-1.34, 6.3, 26.09], [-3.06, 7.16, 24.11], [-0.48, 8.02, 24.17], [-2.2, 8.87, 22.23], [-1.34, 6.3, 22.25], [-3.08, 7.19, 20.22], [-0.52, 7.97, 20.29], [-2.18, 8.91, 18.2], [-1.36, 6.31, 18.41], [-1.34, 2.0, 27.88], [1.24, 2.86, 27.99], [-0.48, 3.72, 26.09], [0.38, 1.14, 26.09], [-1.34, 2.0, 24.11], [1.24, 2.86, 24.17], [-0.48, 3.73, 22.24], [0.39, 1.14, 22.23], [-1.3, 1.97, 20.39], [1.29, 2.91, 20.3], [-0.5, 3.75, 18.61], [0.37, 1.21, 18.48], [0.38, 5.44, 27.88], [2.96, 6.3, 27.99], [1.24, 7.16, 26.09], [2.1, 4.58, 26.09], [0.38, 5.44, 24.11], [2.96, 6.3, 24.17], [1.24, 7.15, 22.23], [2.11, 4.59, 22.24], [0.4, 5.48, 20.36], [3.02, 6.27, 20.24], [1.24, 7.14, 18.46], [2.08, 4.55, 18.29]], "relaxed_positions_A": [[-3.43, 5.15, 6.57], [-1.71, 6.86, 7.53], [-3.43, 3.44, 9.54], [-1.72, 5.15, 10.52], [-1.72, 3.44, 12.46], [0.0, 5.15, 13.4], [-1.67, 5.13, 15.38], [-0.01, 6.93, 16.32], [-3.43, 8.58, 6.57], [-5.15, 3.43, 7.53], [-3.43, 6.87, 9.54], [-1.72, 8.59, 10.52], [-1.72, 6.88, 12.47], [-3.44, 1.73, 13.41], [-1.71, 8.65, 15.39], [-3.44, 3.48, 16.34], [0.0, 1.71, 6.57], [-5.15, 6.86, 7.53], [-3.43, 10.31, 9.54], [-5.15, 5.15, 10.52], [-5.16, 3.44, 12.46], [-3.43, 5.16, 13.45], [-5.17, 5.14, 15.41], [-3.34, 6.9, 16.46], [0.0, 5.15, 6.57], [1.73, 6.86, 7.53], [0.0, 3.44, 9.54], [1.72, 5.15, 10.52], [-5.15, 6.87, 12.47], [-3.45, 8.6, 13.45], [1.68, 5.12, 15.4], [3.33, 6.84, 16.38], [0.0, 8.58, 6.57], [-1.71, 3.43, 7.53], [0.0, 6.87, 9.54], [-1.72, 1.72, 10.52], [1.72, 6.87, 12.46], [0.0, 1.71, 13.42], [-1.73, 1.76, 15.37], [0.03, 3.4, 16.33], [-4.77, 3.7, 27.94], [-2.18, 4.56, 28.04], [-3.9, 5.42, 26.15], [-3.04, 2.84, 26.15], [-4.77, 3.7, 24.16], [-2.19, 4.56, 24.23], [-3.91, 5.43, 22.32], [-3.06, 2.84, 22.3], [-4.79, 3.68, 20.43], [-2.25, 4.6, 20.37], [-3.94, 5.34, 18.42], [-3.02, 2.81, 18.65], [-3.05, 7.14, 27.94], [-0.46, 7.99, 28.04], [-2.19, 8.85, 26.15], [-1.33, 6.28, 26.15], [-3.05, 7.14, 24.16], [-0.47, 8.0, 24.23], [-2.19, 8.85, 22.3], [-1.34, 6.28, 22.32], [-3.08, 7.16, 20.31], [-0.52, 7.95, 20.35], [-2.19, 8.84, 18.26], [-1.35, 6.28, 18.46], [-1.33, 1.98, 27.94], [1.25, 2.84, 28.04], [-0.47, 3.7, 26.15], [0.39, 1.12, 26.15], [-1.33, 1.98, 24.16], [1.25, 2.84, 24.23], [-0.47, 3.7, 22.29], [0.4, 1.12, 22.3], [-1.29, 1.92, 20.45], [1.3, 2.88, 20.37], [-0.49, 3.7, 18.7], [0.37, 1.21, 18.5], [0.39, 5.42, 27.94], [2.97, 6.27, 28.04], [1.25, 7.13, 26.15], [2.11, 4.56, 26.15], [0.39, 5.42, 24.16], [2.97, 6.28, 24.23], [1.25, 7.13, 22.29], [2.12, 4.56, 22.3], [0.42, 5.46, 20.44], [3.04, 6.25, 20.31], [1.24, 7.11, 18.54], [2.08, 4.55, 18.37]], "largest_force_eV_per_A": 0.054}, "notes_on_the_results": {"warnings": ["TaAs has few states at its Fermi level, which its faces, strain or doping can therefore move, and it's calculated without spin–orbit coupling.", "Alone, the slab of TaAs has rearranged, moving an atom of Ta by 2.1 Å. Its bare levels are that slab's, and the work is measured against it.", "The new slab is one more start, and not a search of the face's reconstructions, and the second joined cell is one more placing. A lower joined cell would have a higher work, and could have another line-up and dipole. The comparison with measurements had each search's own bare slabs and joined cell, so it doesn't test a work that is found this way.", "The pairs of endings were ranked before this one was started again, and another could come first if it were too. The standard errors don't allow for that."]}, "run_times": ["structure search with the learned potential PET-MAD and D3 (88 atoms): 152 s on 16 vCPUs (Intel Xeon).", "r²SCAN+rVV10 relaxation of a slab in our DFT code, 5 runs (40 to 88 atoms): 40 to 155 s each on 16 vCPUs (AMD EPYC, Intel Xeon).", "r²SCAN+rVV10 single point of a slab in our DFT code, 2 runs (88 atoms): 326 to 353 s each on 60 vCPUs (Intel Xeon).", "r²SCAN+rVV10 single point of a slab in our DFT code, 3 runs (40 to 48 atoms): 60 to 91 s each on 16 vCPUs (AMD EPYC, Intel Xeon).", "r²SCAN+rVV10 single point of a slab in our DFT code, 2 runs (88 atoms): 327 to 433 s each on 60 vCPUs (AMD EPYC).", "r²SCAN+rVV10 single point of a slab in our DFT code, 2 runs (40 atoms): 72 to 122 s each on 16 vCPUs (AMD EPYC).", "r²SCAN+rVV10 single point of a slab in our DFT code (48 atoms): 41 s on 32 vCPUs (AMD EPYC).", "r²SCAN+rVV10 relaxation of a slab in our DFT code (40 atoms): 73 s on 8 vCPUs (AMD EPYC).", "search of a film's placings with the learned potential PET-MAD and D3 (88 atoms): 56 s on 16 vCPUs (AMD EPYC).", "r²SCAN+rVV10 relaxation of a slab in our DFT code (88 atoms): 212 s on 16 vCPUs (AMD EPYC)."]}